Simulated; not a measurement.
{"formula": "VMoO5", "space_group": "P4/n", "property": "orbital make-up of the electronic states", "method": {"name": "r²SCAN+U+rVV10 (U = 1 eV on V and 2.7 eV on Mo), with Löwdin's projections of the states", "program": "our DFT code", "known_error": "In our tests on eleven compounds of Cr to Ni, VASP's U, which acts on other orbitals than our DFT code's, gave the d states 1 to 9 points more of the valence edge, in one made the lowest empty state another band's, and moved the d states' centre up by up to 0.4 eV and the anion's p down by up to 0.6 in the five where those were compared, while another choice of orbitals often changes a share by 10 to 60% of itself."}, "notes": ["Our DFT code projects the states on free atoms' orbitals, made orthogonal by Löwdin's method, and our own script averages over energy, so counts and shares are approximate.", "A shell's centre is the mean energy of the middle 80% of its filled states, over all its element's atoms, and its marks are the means around their 10% and 90% points. Its count includes its share of the bonds, so a formally empty shell has one too.", "What a shell has below the lowest energy that is counted, as in the 2s bands of N, O and F, is left out, so its count can be short.", "Energies are from the valence-band top, and states are counted down to −12 eV. A shell may have gaps between its marks, so its centre is a mean and needn't be a level. Weight in a distant band can pull a mark far out, and the centre too.", "The U lowers the filled states of the shell that it acts on and raises the empty ones, so these figures depend on its size.", "The shares of the highest filled and the lowest empty state are means over any states that are degenerate with them. Those within 0.3 eV can differ, since a flatter band nearby can outweigh that state.", "The rest of the states lies in shells that aren't named, such as most elements' outer s, or in no orbital, as between the atoms. Most metals' empty p shells aren't projected on, so their neighbours' counts and shares take in part of that weight.", "The remaining notes are on the crystal's structure and ground state.", "r²SCAN+U+rVV10 can choose the wrong magnetic order, or give one to a crystal that really has none.", "A U can give moments to a compound with one d electron that really has none, as it does the metal SrVO₃, and VO₂, whose ions really pair."], "caution": "The crystal's structure or ground state is in some doubt; see the notes after the results.", "structure": {"origin_choice": 2, "cell": {"a": 6.553, "c": 4.127}, "sites": [["V", "2c", 0.25, 0.25, 0.3434], ["Mo", "2a", 0.25, 0.75, 0], ["O", "2c", 0.25, 0.25, 0.7326], ["O", "8g", 0.0367, 0.6911, 0.7563]], "relaxed_in": "r²SCAN+U+rVV10 (U = 1 eV on V and 2.7 eV on Mo)", "starting_structure": "a measured one from the Crystallography Open Database"}, "values": {"filled_shells": {"V 3d": {"electrons_per_atom": 3.0, "centre_eV": -3.3, "lower_mark_eV": -5.9, "upper_mark_eV": 0.0}, "Mo 4d": {"electrons_per_atom": 3.3, "centre_eV": -5.49, "lower_mark_eV": -6.4, "upper_mark_eV": -3.4}, "O 2p": {"electrons_per_atom": 4.7, "centre_eV": -3.81, "lower_mark_eV": -6.1, "upper_mark_eV": -2.1}}, "shares_within_0.3_eV_of_the_valence_band_top_percent": {"V 3d": 73, "O 2p": 18, "Mo 4d": 8, "the rest": 2}, "shares_within_0.3_eV_of_the_conduction_band_bottom_percent": {"V 3d": 43, "Mo 4d": 28, "O 2p": 25, "the rest": 3}, "shares_of_the_highest_filled_state_percent": {"V 3d": 74, "O 2p": 18, "Mo 4d": 5, "the rest": 3}, "shares_of_the_lowest_empty_state_percent": {"V 3d": 46, "Mo 4d": 28, "O 2p": 23, "the rest": 3}}, "ground_state": {"method": "r²SCAN+U+rVV10", "program": "our DFT code", "energy_above_hull_meV_per_atom": 5, "magnetic_order": "antiferromagnetic"}, "notes_on_the_results": {"notes": ["The remaining notes are on the crystal's structure and ground state.", "An estimate puts this formula's other structure higher. It rests on a stored DFT result in our DFT code's r²SCAN+U, shifted by a fit to the scale of our DFT code's r²SCAN+U+rVV10. Only the shift depends on a structure that a learned potential relaxed.", "The electrons with a U may settle in several states, and this is the lowest that a search found in this cell."]}, "run_times": {"this_property": ["Our DFT code, r²SCAN+U+rVV10 single point with density of states (14 atoms, 96 k-points, 1,134-point k-mesh for the density of states, spin-polarised): 1.7 min on 16 vCPUs (Intel Xeon)."]}}